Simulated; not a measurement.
{"formula": "Sc5Ag3", "space_group": "P4/mmm", "property": "magnetic moments under pressure", "method": {"name": "r²SCAN, from cells of slightly less and more volume with the shape and atoms relaxed, at 0 K", "program": "dft", "known_error": "In our tests of r²SCAN on three strongly magnetic metals, the net moment's fall with pressure was within 12% of the measured one in two of them, but three times too small in YFe₂, and in 29 crystals whose d ln m/d ln V was 1 or more, another meta-GGA found no magnetic order in half, and typically differed by a factor of two in the rest."}, "notes": ["The remaining notes are on the crystal's structure and ground state.", "r²SCAN can give a metal moments that are too large, or that the real one lacks, and can choose the wrong order."], "caution": "The crystal's structure or ground state is in some doubt; see the notes after the results.", "values": {"log_moment_slope_with_log_volume": -0.47, "hydrostatic_bulk_modulus_GPa": 75.5}, "structure": {"cell": {"a": 3.394, "c": 14.721}, "sites": [["Sc", "1a", 0, 0, 0], ["Sc", "2g", 0, 0, 0.2342], ["Sc", "2h", 0.5, 0.5, 0.3826], ["Ag", "1b", 0, 0, 0.5], ["Ag", "2h", 0.5, 0.5, 0.1202]], "relaxed_in": "r²SCAN", "starting_structure": "a calculated one from the Alexandria database"}, "ground_state": {"method": "r²SCAN", "program": "dft", "energy_above_hull_meV_per_atom": 25, "magnetic_order": "antiferromagnetic", "kind_of_order_is_decided_in_this_method": false}, "notes_on_the_results": {"notes": ["With 2% less and more volume (steps of 0.02 in ln V), and the shape and atoms relaxed, in the same magnetic order, the pressure changes by +1.57 and −1.45 GPa, which is a bulk modulus of 75.5 GPa. Each 1% of volume changes a by 0.33% and c by 0.34%.", "The integral of the spin density's size, which is 0.42 μB per atom, changes by +0.93% when squeezed and by −0.96% when stretched, so d ln m/d ln V is −0.47.", "The remaining notes are on the crystal's structure and ground state.", "The magnetic order is undecided, since the lowest states are too close to rank with confidence."]}, "run_times": {"this_property": ["r²SCAN relaxation in a fixed cell, 5 runs (16 atoms, 256 k-points, spin-polarised): from 39 s (1 step) to 58 s (3 steps) on 16 vCPUs (AMD EPYC), summing to 4.0 min."]}}